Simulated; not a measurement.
{"formula": "Sc3Au2In", "space_group": "P4/mmm", "property": "optical response and colour of a metal", "method": {"name": "r²SCAN", "program": "dft", "known_error": "In our tests on 21 metals, its reflectance near 633 nm missed the measured one by 4 percentage points in the median, but by 19 to 28 in copper, TiN and AuAl₂, and in an earlier test by 38 in VN."}, "notes": ["The spectrum is that of independent particles, without local fields or spin–orbit coupling. The free electrons' damping isn't calculated, but taken as 0.1 eV. The transitions between bands are smeared by 0.1 eV, and their lifetimes, which would smooth peaks and dips, are left out.", "A reflectance is a flat surface's at normal incidence, and the colour is that of its mirror reflection in daylight. They and ε are means over polarisations. The film is free-standing and has that mean ε, and the sunlight is AM1.5G. The sphere is far smaller than the wavelength, and a value for a range is a mean over photon energy.", "r²SCAN puts the filled d bands of Au too high, so any transitions from them begin too low, in a true metal by some tenths of an eV.", "The lowest plasmon is taken as the first energy at which ε₁ rises through zero with an ε₂ under 2, or under 5 if that zero is sharp. The strongest peak of energy loss can lie far higher. Over 8 eV ε₁ often grazes zero, so the plasmon can be many eV wide, and another zero could have counted. Its energy hasn't been tested against measurement."], "caution": "The crystal's structure or ground state is in some doubt; see the notes after the results.", "values": {"unscreened_plasma_energy_of_free_electrons_eV": 4.32, "least_unscreened_plasma_energy_over_polarisations_eV": 4.07, "polarisation_of_plasmon_and_onset": "none, as they are those of the mean ε", "lowest_plasmon_eV": 12.17, "interband_onset_eV": null, "reflectance_percent": {"450 nm": 42, "550 nm": 44, "633 nm": 48, "650 nm": 49}, "permittivity_at_633_nm": {"ε1": -0.8, "ε2": 14}, "interband_ε2": {"0.5 eV": 52, "0.75 eV": 27, "1 eV": 20, "1.25 eV": 18, "1.5 eV": 16, "2 eV": 13, "3 eV": 10, "5 eV": 9.0}, "plasmonic_quality_−ε1/ε2_at_633_nm": 0.06, "colour_CIELAB": {"L*": 73, "a*": 3, "b*": 3, "C*": 4}, "sunlight_absorbed_by_an_opaque_piece_percent": 46, "daylight_through_a_10_nm_film_percent": 36, "width_of_hyperbolic_range_eV": 0.0, "absorption_of_a_small_sphere_in_water_um2_per_um3": {"400 to 700 nm": 20, "700 to 1350 nm": 7.9}, "mean_interband_ε2_from_800_to_2500_nm": 24}, "structure": {"cell": {"a": 3.405, "c": 10.555}, "sites": [["Sc", "1a", 0, 0, 0], ["Sc", "2g", 0, 0, 0.3161], ["Au", "2h", 0.5, 0.5, 0.1633], ["In", "1d", 0.5, 0.5, 0.5]], "relaxed_in": "r²SCAN", "starting_structure": "a calculated one from the Alexandria database"}, "ground_state": {"method": "r²SCAN", "program": "dft", "energy_above_hull_meV_per_atom": 17, "magnetic_order": "none"}, "notes_on_the_results": {"notes": ["The free electrons' plasma energy is 4.32 eV (4.4 across c and 4.1 along c). The mean ε₁ first rises through zero at 2.21 eV, but with an ε₂ of 12 that is too damped to count as a plasmon. The lowest zero that is sharp, or has little loss, is the plasmon at 12.17 eV.", "Up to 8 eV, the mean ε₂ of the transitions between bands has a local peak of 12 at 5.4 eV. It is already over 1 at 0.3 eV, the lowest energy that is looked at, so no onset is given. A clear window, in which it stays under 1 just above the plasmon, is looked for only where the plasmon lies under 5 eV.", "At 633 nm, depending on the polarisation, it reflects 49% across c and 47% along c, a contrast of 2 points.", "The absorption of a small sphere of it in water has no strong, clear peak between 0.5 and 5 eV, but rises to 45 μm² per μm³ by 5 eV. The sphere's plasmon needs ε₁ near −3.5 and a small ε₂.", "From 4.16 eV to 4.35 eV, ε₁ is negative for one polarisation and positive for another, and that is the widest of several such stretches. But to count as hyperbolic it has to be larger in size than ε₂ in both, and no such range is 0.05 eV wide. Within that stretch it comes nearest at 4.24 eV, where ε is 2.8 + 8.3i across c and −0.36 + 9.0i along c.", "The remaining notes are on the crystal's structure and ground state.", "Another structure of this formula, one built by analogy with a form of Sc₃Cd₂In, in space group P-3m1, lies 15 meV per atom below the crystal."]}, "run_times": {"this_property": ["r²SCAN single point with independent-particle optics (6 atoms, 486 k-points, 95 bands, k·p interpolation between the k-points): 56 s on 4 vCPUs (AMD EPYC)."]}}